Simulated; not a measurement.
{"formula": "Cs2CaMnI6", "space_group": "P-3m1", "property": "relaxed structure and formation energy", "method": {"name": "r²SCAN+U+rVV10 (U = 1.7 eV on Mn)", "program": "our DFT code", "known_error": "On oxides and halides with a U in our tests, it missed measured formation enthalpies by 0.03 eV per atom and volumes by 2% on average. Its competing phases and elements may have used any of our builds. Put on one zero, their energies agreed within 0.13 meV per atom in nine of ten, but about one magnetic run in fifty ended in another state."}, "notes": ["A learned potential took the relaxation's first steps, and DFT finished it. No distortion of lower symmetry was looked for, except any that an order of spins or orbitals brings, so the crystal may be unstable against one.", "The values with spin–orbit coupling rest on a further run, with no atom moved and the spins started along c. All the others leave it out. In our tests on six compounds, our DFT code and VASP differed by 0.01 eV per atom on average in the coupling's effect on the formation energy.", "The hull is built from a list of measured and predicted phases of these elements, in the same method. Most of those were relaxed by a learned potential and then loosely by DFT, which in a few left the potential's cell as it was.", "The energies of the metals with a U, and of O₂, F₂ and Cl₂, each have a shift that is fitted to measured formation enthalpies.", "The formation energy is relative to bcc Cs, fcc Ca, Mn's fitted energy and solid I₂.", "Our list of phases has no other structure of this formula, so none was compared.", "Its gap is called direct or indirect in the zone of the magnetic cell, which is twice as large as the crystal's primitive cell and folds its bands.", "In our tests on five chlorides and bromides, the gap in r²SCAN with a U was up to 1.5 eV too narrow.", "With spin–orbit coupling a gap in r²SCAN+U+rVV10 is usually too narrow, so it needn't be nearer the real one than the gap without.", "r²SCAN+U+rVV10 can choose the wrong magnetic order, or give one to a crystal that really has none."], "caution": "Some of these results are doubtful; see the notes after them.", "values": {"formation_energy_eV_per_atom": -1.545, "energy_above_hull_meV_per_atom": 13, "band_gap_eV": 3.22, "gap_is_direct": false, "least_direct_gap_eV": 3.27, "density_g_per_cm3": 4.42, "volume_Å3_per_atom": 42.18, "magnetic_order": "antiferromagnetic", "kind_of_order_is_decided_in_this_method": true, "net_moment_μB_per_formula_unit": 0.0, "formation_energy_with_spin_orbit_eV_per_atom": -1.529, "band_gap_with_spin_orbit_eV": 3.11, "dimensions_of_bonding": 3, "is_polar": false, "nearest_neighbours_Å": {"Mn–I": 2.93, "Ca–I": 3.07, "Cs–I": 4.13}, "neighbours": {"Cs": "12 I (6 at 4.13, 3 at 4.16 and 3 at 4.41 Å) [CsI₁₂ anticuboctahedron]", "Ca": "6 I at 3.07 Å [CaI₆ octahedron, angles 86 to 94°]", "Mn": "6 I at 2.93 Å [MnI₆ octahedron]", "I": "1 Mn at 2.93 Å, 1 Ca at 3.07 Å and 4 Cs (2 at 4.13, 1 at 4.16 and 1 at 4.41 Å)"}, "shortest_distances_of_other_pairs_Å": {"Ca–Mn": 3.58}, "lowest_mixture_of_other_formulas": [{"formula": "CsCaI3", "space_group": "Pnma", "share_of_atoms": 0.5, "formation_energy_eV_per_atom": -1.859, "structure_is_from": "the Materials Project"}, {"formula": "CsMnI3", "space_group": "P6_3/mmc", "share_of_atoms": 0.5, "formation_energy_eV_per_atom": -1.257, "structure_is_from": "the Materials Project"}], "energy_above_that_mixture_meV_per_atom": 13}, "structure": {"cell": {"a": 8.252, "c": 7.152}, "sites": [["Cs", "2d", "1/3", "2/3", 0.255], ["Ca", "1a", 0, 0, 0], ["Mn", "1b", 0, 0, 0.5], ["I", "6i", 0.1686, 0.8314, 0.7343]], "relaxed_in": "r²SCAN+U+rVV10 (U = 1.7 eV on Mn)", "before_relaxation": {"source": "a calculated one from the Alexandria database", "space_group": "P-3m1", "cell": {"a": 8.47, "c": 7.36}, "sites": [["Cs", "2d", "1/3", "2/3", 0.2731], ["Ca", "1a", 0, 0, 0], ["Mn", "1b", 0, 0, 0.5], ["I", "6i", 0.1636, 0.8364, 0.7313]]}}, "notes_on_the_results": {"notes": ["Through its 6 I, Ca shares faces with 2 Mn. Through its 6 I, Mn shares faces with 2 Ca. That count leaves out Cs.", "The spins lie 7.2 Å or more apart and hardly couple, so they would be paramagnetic at all but the lowest temperatures.", "Occupations of the d shells' natural orbitals, out of 1 for each spin, with U = 1.7 eV on Mn: Mn, majority 1.00 × 5 and minority 0.11 × 2, 0.02 × 3.", "Its band edges weren't searched for again with spin–orbit coupling, so its gap with that may be too wide."]}, "run_times": {"relaxation_and_ground_state": ["The learned potential PET-OMat, first guess at the structure, which DFT may not use (10 atoms): 9 s on 4 vCPUs (AMD EPYC).", "Our DFT code, r²SCAN+U+rVV10 single point, 3 runs (10 atoms, spin-polarised): from 10 s (36 k-points, light settings) to 26 s (36 k-points) on 4 vCPUs (Intel Xeon), summing to 53 s.", "Our DFT code, r²SCAN+U+rVV10 single point, 3 runs (20 atoms, spin-polarised, light settings): from 8 s (18 k-points) to 16 s (24 k-points) on 16 vCPUs (Intel Xeon), summing to 35 s.", "Our DFT code, r²SCAN+U+rVV10 relaxation, 4 runs (spin-polarised): from 15 s (10 atoms, 144 k-points, 2 steps) to 42 s (20 atoms, 72 k-points, 2 steps) on 16 vCPUs (Intel Xeon), summing to 97 s.", "Our DFT code, r²SCAN+U+rVV10 single point with band energies, 3 runs (20 atoms, spin-polarised): from 20 s (12 k-points, bands at 10 k-points) to 88 s (72 k-points, bands at 43 k-points) on 16 vCPUs, summing to 2.4 min.", "Our DFT code, r²SCAN+U+rVV10+SOC single point with band energies (20 atoms, 12 k-points, bands at 10 k-points): 70 s on 16 vCPUs (Intel Xeon).", "Together these used 96 vCPU-minutes."]}}